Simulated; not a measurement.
{"formula": "SrCo3P2", "space_group": "C2/m", "property": "magnetic moments under pressure", "method": {"name": "r²SCAN, from cells of slightly less and more volume with the shape and atoms relaxed, at 0 K", "program": "dft", "known_error": "In our tests of r²SCAN on three strongly magnetic metals, the net moment's fall with pressure was within 12% of the measured one in two of them, but three times too small in YFe₂, and in 29 crystals whose d ln m/d ln V was 1 or more, another meta-GGA found no magnetic order in half, and typically differed by a factor of two in the rest."}, "notes": ["The remaining notes are on the crystal's structure and ground state.", "r²SCAN puts the magnetic metals Cr, Fe and Co too low in energy beside many of their compounds, so one that has been made can seem unstable, most of all where that element is among its competing phases.", "r²SCAN can give a metal moments that are too large, or that the real one lacks, and can choose the wrong order."], "structure": {"cell": {"a": 14.474, "b": 3.725, "c": 7.308, "beta": 113.93}, "sites": [["Sr", "4i", 0.1459, 0, 0.0585], ["Co", "4i", 0.043, 0, 0.3886], ["Co", "4i", 0.3151, 0, 0.5552], ["Co", "4i", 0.4129, 0, 0.3569], ["P", "4i", 0.1875, 0, 0.647], ["P", "4i", 0.474, 0, 0.7738]], "relaxed_in": "r²SCAN", "starting_structure": "a calculated one from the Alexandria database"}, "values": {"log_moment_slope_with_log_volume": 0.28, "hydrostatic_bulk_modulus_GPa": 86.8}, "ground_state": {"method": "r²SCAN", "program": "dft", "energy_above_hull_meV_per_atom": 100, "magnetic_order": "ferromagnetic"}, "notes_on_the_results": {"notes": ["With 2% less and more volume (steps of 0.02 in ln V), and the shape and atoms relaxed, in the same magnetic order, the pressure changes by +1.79 and −1.68 GPa, which is a bulk modulus of 86.8 GPa. Each 1% of volume changes a by 0.21%, b by 0.21% and c by 0.60%, and the angles too.", "The integral of the spin density's size, which is 0.52 μB per atom, changes by −0.46% when squeezed and by +0.65% when stretched, so d ln m/d ln V is 0.28. The net moment changes by −0.008 and +0.010 μB per formula unit."]}, "run_times": {"this_property": ["r²SCAN relaxation in a fixed cell, 9 runs (12 atoms, 525 k-points, spin-polarised): from 40 s (3 steps) to 2.8 min (2 steps) on 16 vCPUs, summing to 13 min."]}}